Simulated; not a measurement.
{"formula": "AgCdInS3", "space_group": "Cm", "property": "point defect", "of": {"defect": "F on S's site", "site": ["S", "2a", 0.5004, 0, 0.2547]}, "method": {"name": "r²SCAN+rVV10 supercell at one k-point, searched from several starting structures in PBEsol, corrected for its size, and set against HSE06's band edges", "program": "VASP 6.6.1, with our DFT code for the band edges and the permittivity, and pydefect 0.10.1 for the correction"}, "notes": ["Charges from +1 to −1 were calculated, in a supercell of 48 atoms whose images lie 10.0 Å apart. There, at one mean-value k-point, away from Γ, VASP relaxed 13 defect structures with PBEsol, and then, with r²SCAN+rVV10, the best at each charge that the defect held. A relaxation stops, often at its first step in the second functional, once it is predicted to gain under 4 meV more in the first or 8 meV in the second, and that gain is counted. One that runs out of steps may have up to 50 meV left. The size correction (after Kumagai and Oba) uses a static permittivity of 9.2 to 10.3 by axis. Of three sites it is on the one that is lowest at a charge of +1, by 0.27 and 0.35 eV in PBEsol. Its other charges were started only there, and on another site its levels may differ.", "F₂ is taken as no richer than at 1000 K and 1 bar, and all else is at 0 K.", "Only the nearest neighbours are listed, so longer bonds may be left out.", "The remaining notes are on the crystal's structure and ground state.", "r²SCAN+rVV10 puts Cu's and Ag's filled d levels too high, so such a compound's gap is typically 0.6 to 1.1 eV too narrow, and can close."], "structure": {"cell": {"a": 13.647, "b": 4.076, "c": 5.87, "beta": 115.59}, "sites": [["Ag", "2a", 0, 0, 0], ["Cd", "2a", 0.3358, 0, 0.3373], ["In", "2a", 0.6627, 0, 0.6511], ["S", "2a", 0.167, 0, 0.9073], ["S", "2a", 0.5004, 0, 0.2547], ["S", "2a", 0.829, 0, 0.5848]], "relaxed_in": "r²SCAN+rVV10", "starting_structure": "a calculated one, made by putting other elements into a structure from the Materials Project or the Crystallography Open Database and relaxing it with the learned potential PET-OMat"}, "values": {"host_band_gap_eV": 1.25, "stable_charges": [1, 0], "transition_levels": [{"charges": "+1/0", "above_valence_band_eV": 1.23, "below_conduction_band_eV": 0.02, "kind": "shallow donor"}], "formation_energy_with_fermi_level_at_valence_band_top_eV": {"+1": 0.35, "0": 1.58, "-1": 3.02}, "formation_energy_with_fermi_level_in_mid_gap_eV": 0.97, "growth_for_these_energies": {"favours_the_defect": "most", "chemical_potentials_from_elements_at_0_K_eV": {"F": -3.24, "S": -0.32}, "in_equilibrium_with": ["the phases into which the crystal would decompose, in its place", "elemental Ag", "solid Ag₂S from the Materials Project", "solid CdS from the Materials Project", "solid CdIn₂S₄ from the Materials Project", "solid InF₃ from the Materials Project"]}}, "ground_state": {"method": "r²SCAN+rVV10", "program": "our DFT code", "energy_above_hull_meV_per_atom": 20, "magnetic_order": "none"}, "notes_on_the_results": {"notes": ["Aligned by the mean electrostatic potential, HSE06's valence-band top lies 0.46 eV below r²SCAN+rVV10's, and its conduction-band bottom 0.24 eV above r²SCAN+rVV10's, whose gap is 0.56 eV with the supercell's settings. Unless it is said below, a deep level stays put while those edges move, so its depth changes by that edge's shift.", "The level (+1/0) is shallow: no deeper state of its electron was found by a search that began in PBEsol, and a hydrogen-like model with a calculated band mass of 0.15 free-electron masses binds it by roughly 0.022 eV. No negative state was found to be stable in the gap (though the crossing (+1/−1) lies only 0.08 eV inside the conduction band).", "At a charge of +1, it has 1 In at 2.08 Å and 1 Cd at 2.27 Å, where S had 1 In at 2.42 Å, 1 Cd at 2.49 Å and 2 Ag at 2.53 Å (of which 2 Ag are now 3.54 Å away), and lies 0.7 Å off the site.", "At a charge of −1 it or the atoms near it can rearrange, but the best such structure that was found misses being stable by 0.18 eV where it comes nearest: it has 1 Cd at 2.15 Å, 1 Ag at 2.42 Å and 1 In at 2.46 Å, where S had 1 In at 2.42 Å, 1 Cd at 2.49 Å and 2 Ag at 2.53 Å (of which 1 Ag is now 3.23 Å away), and lies 1.2 Å off the site, and one In atom has moved 1.0 Å towards the defect's site.", "These energies put the crystal 20 meV per atom above its competing phases of other formulas, which is within the functional's error, so it is taken as level with them, which narrows the chemical potentials' range or fixes them."], "on_the_method": {"known_error": "Twenty donors' levels were 0.15 eV from measured ones on average, but the seven deeper than 0.1 eV were 0.4 off and the worst 1.4; formation energies were 0.5 eV off for Schottky and Frenkel pairs, nearly all in halides, and a like calculation of neutral oxygen vacancies was 0.8 eV off."}}, "run_times": {"this_property": ["Our DFT code, r²SCAN single point, 2 runs (6 atoms): 6 s (64 k-points) and 18 s (243 k-points) on 4 vCPUs (Intel Xeon).", "Our DFT code, r²SCAN single point with band energies, 2 runs (6 atoms, 144 k-points): 10 s (bands at 10 k-points) and 29 s (bands at 283 k-points) on 4 vCPUs (Intel Xeon).", "Our DFT code, HSE06 single point with band energies (6 atoms, 135 k-points, bands at 1 k-point): 2.4 min on 16 vCPUs (Intel Xeon).", "Our DFT code, r²SCAN single point with band energies (6 atoms, 135 k-points, bands at 4 k-points): 5 s on 4 vCPUs (Intel Xeon 6975P-C).", "Our DFT code, r²SCAN DFPT Γ-point phonons, permittivity and Born charges with their ground state (6 atoms, 243 k-points, further k-points of its own for the field's response): 7 s on one H100 GPU.", "pydefect, finite-size charge corrections, 15 runs: 2 to 3 s each on 4 vCPUs, summing to 42 s.", "Its runs, timed or not, include those on the perfect crystal, and any on an element, but not those behind its hull of competing phases."]}}